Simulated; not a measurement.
{"formula": "SrAl12O19", "space_group": "P6_3/mmc", "property": "Raman spectrum", "method": {"name": "harmonic modes at Γ, from force constants, Born charges and Raman tensors by perturbation theory in r²SCAN, with Placzek's formula for a powder's areas at 532 nm and 300 K, off resonance", "program": "The DFT code, with our own scripts for the modes, their symmetries and their areas", "known_error": "In our tests on 40 insulators, half of 110 measured Raman lines were met within 1.4%, and nine in ten within 7%; none of those crystals had an imaginary mode at Γ."}, "notes": ["Strongest means of largest area. Widths aren't calculated, and a narrow line may stand taller.", "Only a few kinds of bond are examined in naming a mode's motion, so it may also stretch others.", "The remaining notes are on the crystal's structure and ground state.", "The gap in r²SCAN is typically 20 to 30% too narrow, by our tests."], "caution": "Some of these results are doubtful; see the notes after them.", "structure": {"cell": {"a": 5.572, "c": 21.923}, "sites": [["Sr", "2c", "1/3", "2/3", 0.25], ["Al", "2a", 0, 0, 0], ["Al", "2b", 0, 0, 0.25], ["Al", "4f", "1/3", "2/3", 0.5284], ["Al", "4f", "1/3", "2/3", 0.6906], ["Al", "12k", 0.1682, 0.3364, 0.1088], ["O", "4e", 0, 0, 0.1495], ["O", "4f", "1/3", "2/3", 0.0543], ["O", "6h", 0.8184, 0.6368, 0.25], ["O", "12k", 0.1548, 0.3096, 0.552], ["O", "12k", 0.4976, 0.9952, 0.1482]], "relaxed_in": "r²SCAN", "starting_structure": "a calculated one from the Materials Project"}, "values": {"lines_allowed_by_symmetry": 42, "strongest_line_cm-1": null, "strongest_line_percent_of_area": null, "strongest_line_efficiency_1e-9_per_cm_per_sr": null, "total_efficiency_1e-9_per_cm_per_sr": null, "lines": [{"frequency_cm-1": 81, "symmetry": "E2g", "area_percent_of_strongest": null, "kinetic_energy_and_motion": "Sr 43%, Al 31%, O 26%"}, {"frequency_cm-1": 142, "symmetry": "E1g", "area_percent_of_strongest": null, "kinetic_energy_and_motion": "Al 53%, O 47%"}, {"frequency_cm-1": 143, "symmetry": "E2g", "area_percent_of_strongest": null, "kinetic_energy_and_motion": "Sr 54%, Al 24%, O 22%"}, {"frequency_cm-1": 236, "symmetry": "E2g", "area_percent_of_strongest": null, "kinetic_energy_and_motion": "O 71%, Al 28%"}, {"frequency_cm-1": 276, "symmetry": "A1g", "area_percent_of_strongest": null, "kinetic_energy_and_motion": "Al 57%, O 43%"}, {"frequency_cm-1": 286, "symmetry": "E1g", "area_percent_of_strongest": null, "kinetic_energy_and_motion": "Al 50%, O 50%"}, {"frequency_cm-1": 293, "symmetry": "E2g", "area_percent_of_strongest": null, "kinetic_energy_and_motion": "Al 52%, O 47%"}, {"frequency_cm-1": 316, "symmetry": "A1g", "area_percent_of_strongest": null, "kinetic_energy_and_motion": "Al 56%, O 44%"}, {"frequency_cm-1": 324, "symmetry": "E1g", "area_percent_of_strongest": null, "kinetic_energy_and_motion": "Al 77%, O 23%"}, {"frequency_cm-1": 329, "symmetry": "E2g", "area_percent_of_strongest": null, "kinetic_energy_and_motion": "Al 56%, O 44%"}, {"frequency_cm-1": 337, "symmetry": "E1g", "area_percent_of_strongest": null, "kinetic_energy_and_motion": "O 58%, Al 42%"}, {"frequency_cm-1": 338, "symmetry": "E2g", "area_percent_of_strongest": null, "kinetic_energy_and_motion": "O 54%, Al 46%"}, {"frequency_cm-1": 344, "symmetry": "E1g", "area_percent_of_strongest": null, "kinetic_energy_and_motion": "O 72%, Al 28%"}, {"frequency_cm-1": 345, "symmetry": "E2g", "area_percent_of_strongest": null, "kinetic_energy_and_motion": "O 78%, Al 22%"}, {"frequency_cm-1": 347, "symmetry": "E1g", "area_percent_of_strongest": null, "kinetic_energy_and_motion": "O 59%, Al 41%"}, {"frequency_cm-1": 395, "symmetry": "E2g", "area_percent_of_strongest": null, "kinetic_energy_and_motion": "Al 54%, O 46%"}, {"frequency_cm-1": 436, "symmetry": "E1g", "area_percent_of_strongest": null, "kinetic_energy_and_motion": "O 88%"}, {"frequency_cm-1": 440, "symmetry": "A1g", "area_percent_of_strongest": null, "kinetic_energy_and_motion": "O 76%, Al 24%"}, {"frequency_cm-1": 456, "symmetry": "E2g", "area_percent_of_strongest": null, "kinetic_energy_and_motion": "O 70%, Al 29%"}, {"frequency_cm-1": 464, "symmetry": "E1g", "area_percent_of_strongest": null, "kinetic_energy_and_motion": "O 60%, Al 40%"}, {"frequency_cm-1": 492, "symmetry": "E2g", "area_percent_of_strongest": null, "kinetic_energy_and_motion": "O 64%, Al 36%"}, {"frequency_cm-1": 524, "symmetry": "E1g", "area_percent_of_strongest": null, "kinetic_energy_and_motion": "O 73%, Al 27%"}, {"frequency_cm-1": 527, "symmetry": "E2g", "area_percent_of_strongest": null, "kinetic_energy_and_motion": "O 58%, Al 42%"}, {"frequency_cm-1": 532, "symmetry": "A1g", "area_percent_of_strongest": null, "kinetic_energy_and_motion": "Al 61%, O 39%"}, {"frequency_cm-1": 571, "symmetry": "A1g", "area_percent_of_strongest": null, "kinetic_energy_and_motion": "Al 51%, O 49%; stretches Al–O"}, {"frequency_cm-1": 592, "symmetry": "E1g", "area_percent_of_strongest": null, "kinetic_energy_and_motion": "O 69%, Al 31%; stretches Al–O"}, {"frequency_cm-1": 594, "symmetry": "E2g", "area_percent_of_strongest": null, "kinetic_energy_and_motion": "O 68%, Al 32%; stretches Al–O"}, {"frequency_cm-1": 620, "symmetry": "E1g", "area_percent_of_strongest": null, "kinetic_energy_and_motion": "O 63%, Al 37%"}, {"frequency_cm-1": 624, "symmetry": "E2g", "area_percent_of_strongest": null, "kinetic_energy_and_motion": "O 59%, Al 40%"}, {"frequency_cm-1": 641, "symmetry": "A1g", "area_percent_of_strongest": null, "kinetic_energy_and_motion": "O 81%, Al 19%; stretches Al–O"}, {"frequency_cm-1": 661, "symmetry": "A1g", "area_percent_of_strongest": null, "kinetic_energy_and_motion": "Al 71%, O 29%; stretches Al–O"}, {"frequency_cm-1": 679, "symmetry": "E1g", "area_percent_of_strongest": null, "kinetic_energy_and_motion": "O 75%, Al 25%; stretches Al–O"}, {"frequency_cm-1": 681, "symmetry": "E2g", "area_percent_of_strongest": null, "kinetic_energy_and_motion": "O 75%, Al 25%; stretches Al–O"}, {"frequency_cm-1": 686, "symmetry": "E1g", "area_percent_of_strongest": null, "kinetic_energy_and_motion": "O 76%, Al 24%; stretches Al–O"}, {"frequency_cm-1": 687, "symmetry": "E2g", "area_percent_of_strongest": null, "kinetic_energy_and_motion": "O 74%, Al 26%; stretches Al–O"}, {"frequency_cm-1": 728, "symmetry": "E2g", "area_percent_of_strongest": null, "kinetic_energy_and_motion": "O 85%, Al 15%; stretches Al–O"}, {"frequency_cm-1": 733, "symmetry": "E1g", "area_percent_of_strongest": null, "kinetic_energy_and_motion": "O 86%; stretches Al–O"}, {"frequency_cm-1": 761, "symmetry": "A1g", "area_percent_of_strongest": null, "kinetic_energy_and_motion": "O 85%; stretches Al–O"}, {"frequency_cm-1": 776, "symmetry": "E2g", "area_percent_of_strongest": null, "kinetic_energy_and_motion": "O 59%, Al 41%; stretches Al–O"}, {"frequency_cm-1": 802, "symmetry": "A1g", "area_percent_of_strongest": null, "kinetic_energy_and_motion": "O 92%; stretches Al–O"}, {"frequency_cm-1": 825, "symmetry": "A1g", "area_percent_of_strongest": null, "kinetic_energy_and_motion": "O 94%; stretches Al–O"}, {"frequency_cm-1": 870, "symmetry": "A1g", "area_percent_of_strongest": null, "kinetic_energy_and_motion": "O 68%, Al 32%; stretches Al–O"}], "optical_modes_by_where_symmetry_allows_them": {"Raman": "11A1g + 14E1g + 17E2g", "infrared": "13A2u + 17E1u", "neither Raman nor infrared": "3A1u + 4A2g + 13B1g + 4B1u + 3B2g + 12B2u + 15E2u"}, "mean_electronic_permittivity": 3.09}, "ground_state": {"method": "r²SCAN", "program": "dft", "energy_above_hull_meV_per_atom": 0, "magnetic_order": "none"}, "notes_on_the_results": {"notes": ["By the unsettled areas, the line of largest area, at 870 cm⁻¹ and of symmetry A1g, has an efficiency of 5.79 × 10⁻⁹ per cm and steradian, and 22% of the area of all the lines. Together, they have 26.7 × 10⁻⁹ per cm and steradian.", "No strongest line or area counts as a value, since the structure is unstable as calculated.", "In the vibration at 870 cm⁻¹, with the largest move of an atom taken as 0.1 Å, the first-order changes of length include −0.09 to +0.11 Å for Al–O (1.75 to 2.00 Å long, and changing most at 1.88) and 0.00 to +0.03 Å for Sr–O (2.74 to 2.79 Å long, and changing most at 2.74).", "An imaginary frequency means that in r²SCAN the crystal would distort along that vibration. Moving the atoms along the vibration at 115i cm⁻¹ would lower the space group to P6_3mc.", "An imaginary mode, A2u at 115i cm⁻¹, isn't Raman-active, and so isn't among the lines.", "Its harmonic spectrum, by frozen waves, has a mode of 128i cm⁻¹ at M, so the crystal may distort at 0 K, and all of this is for the undistorted structure."]}, "run_times": {"this_property": ["r²SCAN DFPT Γ-point phonons, permittivity and Born charges with their ground state (64 atoms, 32 k-points, further k-points of its own for the field's response): 5.7 min on 16 vCPUs (Intel Xeon).", "r²SCAN DFPT Raman tensors and χ⁽²⁾ with their ground state (64 atoms, 9 k-points, 16-point k-mesh for the density and further k-points of its own for the field's response): 3.3 min on 16 vCPUs (AMD EPYC).", "Together these used 2.4 vCPU-hours."]}}